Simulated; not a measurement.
{"formula": "Hf2Cr3Al", "space_group": "R-3m", "property": "band gap", "method": {"name": "HSE06, without phonons or spin–orbit coupling", "program": "dft", "known_error": "In our tests HSE06 closed several narrow gaps, of up to 0.3 eV, and an optical one of 0.75 eV. A zero can also be false where the real crystal has a lower symmetry."}, "notes": ["The remaining notes are on the crystal's structure and ground state.", "r²SCAN puts the magnetic metals Cr, Fe and Co too low in energy beside many of their compounds, so one that has been made can seem unstable, most of all where that element is among its competing phases.", "A non-collinear magnetic order, of which none was calculated, may be lower.", "r²SCAN can give a metal moments that are too large, or that the real one lacks, and can choose the wrong order.", "r²SCAN's large moments on Cr made several metals' volumes over 5% too large in our tests."], "caution": "The crystal's structure or ground state is in some doubt; see the notes after the results.", "structure": {"cell": {"a": 5.195, "c": 12.933}, "sites": [["Hf", "6c", 0, 0, 0.3787], ["Cr", "9d", 0.5, 0, 0.5], ["Al", "3a", 0, 0, 0]], "relaxed_in": "r²SCAN", "starting_structure": "a calculated one from the Alexandria database"}, "values": {"band_gap_eV": 0.0}, "ground_state": {"method": "r²SCAN", "program": "dft", "energy_above_hull_meV_per_atom": 115, "band_gap_eV": 0.0, "band_gap_with_spin_orbit_eV": 0.0, "magnetic_order": "antiferromagnetic"}, "notes_on_the_results": {"notes": ["The remaining notes are on the crystal's structure and ground state.", "In its magnetic order, a distortion strains the crystal by up to 1.8% and shifts atoms by up to 0.08 Å, which is averaged out in the structure that is given."]}, "run_times": {"this_property": ["HSE06 single point with band energies (12 atoms, 80 k-points, bands at 12 k-points, spin-polarised): 1.8 min on 16 vCPUs (AMD EPYC).", "HSE06 single point (12 atoms, 80 k-points, spin-polarised): 48 s on 16 vCPUs (AMD EPYC).", "Together these used 42 vCPU-minutes."]}}